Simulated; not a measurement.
{"formula": "Mg3ZnO4", "space_group": "Pmmm", "property": "point defect", "of": {"defect": "Mg on Zn's site"}, "method": {"name": "DD-RSH-CAM supercell at one k-point, with the atoms held where r²SCAN left them after a search in PBEsol, and corrected for its size", "program": "VASP 6.6.1, with our DFT code for the band gap and the permittivities, and pydefect 0.10.1 for the correction"}, "notes": ["Charges from +2 to −2 were calculated, in a supercell of 96 atoms whose images lie 10.3 Å apart. There, at one mean-value k-point, away from Γ, VASP relaxed 16 defect structures with PBEsol, and then, with r²SCAN, the best at each charge that the defect held. A relaxation stops, often at its first step in the second functional, once it is predicted to gain under 4 meV more in the first or 8 meV in the second, and that gain is counted. One that runs out of steps may have up to 50 meV left. The size correction (after Kumagai and Oba) uses a static permittivity of 11.9 to 13.0 by axis.", "An electron that might trap itself beside it wasn't sought. This Mg has no valence electron left to give once the defect's charge is 0, so at +2 the further holes are on the host's atoms. Only the nearest neighbours are listed, so longer bonds may be left out.", "In our tests on nine oxides of Zn, Cd or main-group metals, DD-RSH-CAM's gap was always wider than the measured one, by 0.7 eV on average. So this gap may be too wide, and levels may lie nearer one edge or both than is given.", "The remaining notes are on the crystal's structure and ground state.", "The gap in r²SCAN is typically 20 to 30% too narrow, by our tests."], "caution": "Some of these results are doubtful; see the notes after them.", "values": {"host_band_gap_eV": 6.8, "stable_charges": null, "transition_levels": [{"charges": "+2/+1", "above_valence_band_eV": null, "below_conduction_band_eV": null}, {"charges": "+1/0", "above_valence_band_eV": null, "below_conduction_band_eV": null}]}, "structure": {"cell": {"a": 2.988, "b": 4.219, "c": 5.968}, "sites": [["Mg", "1a", 0, 0, 0], ["Mg", "2t", 0.5, 0.5, 0.2501], ["Zn", "1c", 0, 0, 0.5], ["O", "1e", 0, 0.5, 0], ["O", "1g", 0, 0.5, 0.5], ["O", "2s", 0.5, 0, 0.2447]], "relaxed_in": "r²SCAN", "starting_structure": "a calculated one from the Alexandria database"}, "ground_state": {"method": "r²SCAN", "program": "our DFT code", "energy_above_hull_meV_per_atom": 23, "magnetic_order": "none"}, "notes_on_the_results": {"notes": ["VASP then ran DD-RSH-CAM on three of the defect's structures and on the perfect cell, with the atoms held. Those are the states that were stable in r²SCAN or might become so, and the hybrid hasn't tested any other charge. The valence-band top is the perfect cell's highest level, moved by r²SCAN's step from its k-point to the true top, and the gap of 6.8 eV is DD-RSH-CAM's by our DFT code. DD-RSH-CAM's share of exact exchange falls from 100% at short range to 30% at long range, which is the inverse of the crystal's electronic permittivity, and is half way between at 0.3 Å.", "The study in r²SCAN has these doubts. A hole traps itself beside it by 0.34 eV, and in the perfect crystal by 0.35 eV, so the defect hardly binds it, and the energy and levels at a charge of +1 aren't counted. The hybrid ran only on its structures, so a level beside a charge of +1 isn't settled here either.", "As the Fermi level rises through the gap, the defect's charge seems to go from +2 to +1, then 0. (+2/+1) isn't settled, and came out 0.07 eV above the valence-band top and 6.72 eV below the conduction-band bottom. (+1/0) isn't settled, and came out 0.59 eV above the valence-band top and 6.21 eV below the conduction-band bottom. No negative state was found to be stable in the gap.", "Counting from the valence-band top, the study from r²SCAN's energies, in HSE06's gap of 4.9 eV, has (+1/0) at 0.34 eV. That puts (+1/0) 4.54 eV below HSE06's conduction-band bottom. That study's energy at a charge of +1 isn't plain r²SCAN's, whose self-interaction tends to spread a carrier. The trapped hole's energy is taken from its orbital, as calculated in the same structure without that carrier. Not all of that study's levels are settled.", "At a charge of 0, it has 6 O at 2.08 to 2.11 Å, where Zn had 6 O at 2.13 Å. At a charge of +1, with one unpaired electron and 75% of the atoms' spin on four O, it has 6 O at 2.08 to 2.13 Å, where Zn had 6 O at 2.13 Å. At a charge of +2, it has 6 O at 1.95 to 2.15 Å, where Zn had 6 O at 2.13 Å, and lies 0.3 Å off the site, and 2 O atoms have moved 0.6 to 0.7 Å towards the defect's site.", "At a charge of +2, DD-RSH-CAM leaves a force of 1.9 eV/Å, net of any in the perfect cell, on an atom, so that state might gain up to some tenths of an eV by relaxing. With self-interaction taken out, the study in r²SCAN traps a hole 0.34 eV from the valence-band top, at a charge of +1. Methods can differ by half an eV or more on such a carrier, even on one structure.", "That near the valence-band top, and at so high a charge, (+2/+1) may not lie in the gap at all, given the error of the correction for the cell's size.", "Another form of this crystal is 1 meV per atom lower, so this one may be unstable to a distortion that this supercell can't hold."], "on_the_method": {"known_error": "This sort of defect wasn't checked systematically, but donors' levels deeper than 0.1 eV were 0.4 eV from measured ones on average, and anion vacancies' 0.2 eV."}}, "run_times": {"this_property": ["Our DFT code, r²SCAN DFPT permittivity and Born charges with their ground state (8 atoms, 120 k-points, further k-points of its own for the field's response): 16 s on 4 vCPUs (AMD EPYC).", "Our DFT code, RPA@r²SCAN dielectric matrix at one q-point with its ground state (8 atoms, 8 k-points, 675 empty bands, 150 eV screening cutoff): 6 s on 4 vCPUs (AMD EPYC).", "Our DFT code, DD-RSH-CAM single point (8 atoms, 108 k-points): 16 s on 16 vCPUs (AMD EPYC).", "Our DFT code, DD-RSH-CAM's screened stand-in single point with band energies (8 atoms, 108 k-points, bands at 4 k-points): 33 s on 16 vCPUs (AMD EPYC).", "Our DFT code, r²SCAN single point (8 atoms, 120 k-points): 6 s on 4 vCPUs (AMD EPYC).", "Our DFT code, HSE06 single point with band energies (8 atoms, 108 k-points, bands at 4 k-points): 30 s on 16 vCPUs (AMD EPYC).", "Our DFT code, r²SCAN single point with band energies (8 atoms, 256 k-points, bands at 4 k-points): 6 s on 4 vCPUs (AMD EPYC).", "Our DFT code, r²SCAN DFPT Γ-point phonons, permittivity and Born charges with their ground state (8 atoms, 120 k-points, further k-points of its own for the field's response): 13 s on 16 vCPUs (AMD EPYC).", "pydefect, finite-size charge corrections, 21 runs: 2 to 4 s each on 4 vCPUs, summing to 47 s.", "Its runs, timed or not, include those on the perfect crystal, and the semilocal search for the defect's structures."]}}